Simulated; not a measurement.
{"step": "C2H4* → CH2CH* + H*", "covered_by": "CH3C*, 4 in the cell, or 3.9 a nm²", "face": "Ir(111)", "about": "Part of a network of reactions for the thermal atomic layer deposition of Ir on itself. The slab was cut from the crystal at rev-vdW-DF2's lattice (a = 3.859 Å), and is 11.1 Å thick, with its lowest 67% of atoms held. In rev-vdW-DF2's tests of this slab with Cl, CO and an adatom, a finer k-mesh than the energies' moved an energy of adsorption by up to 0.02 eV (1.0%), a wider cell (where the site was the same) by 0.05 eV (2.3%), and more held layers by 0.06 eV (2.9%), where the percentages are of those energies' mean size.", "method": "Plane-wave PAW DFT in our DFT code. rev-vdW-DF2 made the structures and vibrations, from starts that learned potentials proposed, and r²SCAN+rVV10, optB88-vdW and RPBE are single points on those structures. optB88-vdW is close kin to rev-vdW-DF2, so their agreement shows little. RPBE has no dispersion, so it binds large fragments too weakly, to the slab and to each other. A star marks what is adsorbed. Energies are electronic, with no zero-point energy unless they say so. PET-MAD ran with D3 dispersion. The slab is Ir96, with its lowest 64 atoms held, in a cell of 1.03 nm² by 27.5 Å, with a dipole correction. Its k-mesh is 2×2 shifted for structures and 3×3 shifted for energies, which are extrapolated from a Gaussian smearing of 0.2 eV. Each energy had a search for lower electronic states. rev-vdW-DF2's also tested for a magnet, and the other methods have spin only where it found one. In a bond or a structure the slab's atoms are marked (s) and the layer's (l), and z is from the slab's highest atom under the layer alone. Atoms count as bonded within 1.22 times the sum of their covalent radii plus 0.1 Å, and hollows of different stacking aren't told apart. Wavenumbers are with the slab held still, so by the reduced mass the stretch of a bond to one of its atoms is too low, by up to about half where that atom is much the lighter. The layer is held still too, so the stretch of a heavy atom's bond to one of its light atoms can be several times too low. The layer's copies are spectators, and whatever the equation names is added to them. Every structure has that same count, which stay whole on the slab but are arranged anew, and its energy is taken against the layer alone, as its own search arranged it, which needn't be the lowest way. What is added can squeeze the spectators into the rest of a small cell, which can cost more than on a wide face at this coverage. Only a metal atom that is added, bare or in a complex, may bond to spectators, and not if one of its ligands is their like. Any other bond to one counts as another species, and so as another step. Whether such a layer would form, or last at a process's temperature, isn't tested here. Each reactant and product is at its lowest found, in a cell of its own with the whole layer.", "the_layer_alone_in_rev-vdW-DF2": {"copies_by_their_bonds": {"C to 3 Ir": 4}}, "search": "The learned potential PET-MAD began 18 scans and 40 guesses with the bonds half made, tried tops in 64 further arrangements of the spectators, and refined the lowest. DFT tried 3 of its lowest paths, and a lower one may exist. Moves between sites, of the spectators too, are taken to be faster than the step.", "known_errors": ["Against 15 barriers of small molecules on Ru, Rh, Ir and NiAl, derived from measurements (three are those of functionals that match molecular beams, one of them RPBE), the mean absolute error was 0.41 eV (46% of the mean size) in rev-vdW-DF2, 0.50 (55%) in r²SCAN+rVV10, 0.35 (39%) in optB88-vdW and 0.16 (18%) in RPBE. On average rev-vdW-DF2 put the 7 from the gas 0.56 eV (77%) too low, the 5 splittings on the surface 0.29 eV (31%) too low and the 3 recombinations 0.28 eV (22%) too high. In rev-vdW-DF2, 29 differences between them of over 0.2 eV (0.87 on average) were 58% off, and 86% had the right sign. So rev-vdW-DF2 missed our pass mark (0.2 eV and 25%, with differences under 50% off and 85% right in sign). RPBE met it. Trends between faces are barely tested. No measured case had a halogen, a precursor or a large ligand, or was on Mo or a silicide.", "That check is of clean faces. Among spectators only two values were checked, water's binding among O on Ru and CO's barrier to burning among O on Rh (with 0.44 of a layer, against the measured 0.5), and the mean absolute error was 0.18 eV (20% of the mean size) in rev-vdW-DF2, 0.33 (37%) in r²SCAN+rVV10, 0.18 (21%) in optB88-vdW and 0.27 (30%) in RPBE. These are too few for a pass.", "A lower arrangement may exist. A fragment that is no step's reactant has seldom had such a start.", "Of 161 random states and tops on covered faces, a search twice as long from another seed found one lower by over 0.1 eV for 29 (18%), by 1.12 eV at most, and only a higher one for 25. It found one for 1 of the 2 that had none.", "In 14 random cases with no spin in the narrower cells, VASP's r²SCAN+rVV10 gave the saddles' heights over their two ends within 0.008 eV of this program's on average (1.0% of their mean size), and 0.04 eV at worst."], "outcome": "The top is a saddle that was converged on DFT's forces, with a negative curvature along its mode. DFT relaxations from its two sides gave the structures before and after it. Those could stop at 0.05 eV/Å, so either may be a shelf and no true minimum.", "top_above_the_reactants_eV": {"covered": {"rev-vdW-DF2": 0.47, "r²SCAN+rVV10": 0.4, "optB88-vdW": 0.58, "RPBE": 0.57, "range": "0.18 eV, 36% of their mean size (0.18 eV without RPBE)"}, "clean": {"rev-vdW-DF2": 0.28, "r²SCAN+rVV10": 0.2, "optB88-vdW": 0.4, "RPBE": 0.39}}, "top_above_the_free_molecule_eV": {"covered": {"rev-vdW-DF2": -0.67, "r²SCAN+rVV10": -0.94, "optB88-vdW": -0.53, "RPBE": 0.42, "range": "1.36 eV, 213% of their mean size (0.41 eV without RPBE)", "signs": "differ, but only by RPBE's"}, "clean": {"rev-vdW-DF2": -1.11, "r²SCAN+rVV10": -1.4, "optB88-vdW": -0.95, "RPBE": -0.21}}, "top_above_the_products_eV": {"covered": {"rev-vdW-DF2": 0.61, "r²SCAN+rVV10": 0.6, "optB88-vdW": 0.63, "RPBE": 0.59, "range": "0.04 eV, 7% of their mean size (0.03 eV without RPBE)"}, "clean": {"rev-vdW-DF2": 0.45, "r²SCAN+rVV10": 0.45, "optB88-vdW": 0.48, "RPBE": 0.45}}, "reaction_energy_eV": {"covered": {"rev-vdW-DF2": -0.14, "r²SCAN+rVV10": -0.2, "optB88-vdW": -0.05, "RPBE": -0.02, "range": "0.18 eV, 176% of their mean size (0.15 eV without RPBE)", "signs": "too near zero to tell"}, "clean": {"rev-vdW-DF2": -0.17, "r²SCAN+rVV10": -0.25, "optB88-vdW": -0.08, "RPBE": -0.06}}, "rise_of_the_top_from_the_clean_face_eV": {"rev-vdW-DF2": 0.44, "r²SCAN+rVV10": 0.46, "optB88-vdW": 0.42, "RPBE": 0.63, "range": "0.21 eV, 43% of their mean size (0.04 eV without RPBE)", "signs": "agree"}, "rates": {"about": "By transition-state theory, at kT/h over the highest in free energy of the top and the two sides, with no tunnelling, diffusion or count of equivalent paths. Where two fragments meet, a constant is per site, and is to be multiplied by both coverages. The adsorbate's atoms vibrate harmonically on a rigid slab, with imaginary modes and those under 50 cm⁻¹ raised to that, which understates the entropy of what is loosely bound. They leave out the layer's own vibrations and the entropy of its arrangements.", "°C": [200, 300, 400], "forward": {"rev-vdW-DF2_zero_point_change_to_the_top_eV": -0.13, "rev-vdW-DF2_prefactor_over_the_top_at_300_°C_per_s": "2.9e+12", "log10_rate_constant_per_s": {"rev-vdW-DF2": [8.8, 9.5, 10.0], "r²SCAN+rVV10": [9.5, 10.0, 10.4], "optB88-vdW": [7.6, 8.5, 9.1], "RPBE": [7.7, 8.6, 9.2], "range": [1.9, 1.5, 1.3], "range_without_RPBE": [1.9, 1.5, 1.3]}}, "backward": {"rev-vdW-DF2_zero_point_change_to_the_top_eV": -0.01, "rev-vdW-DF2_prefactor_over_the_top_at_300_°C_per_s": "6.8e+12", "log10_rate_constant_per_s": {"rev-vdW-DF2": [6.4, 7.6, 8.4], "r²SCAN+rVV10": [6.4, 7.6, 8.4], "optB88-vdW": [6.1, 7.3, 8.2], "RPBE": [6.6, 7.7, 8.5], "range": [0.5, 0.4, 0.3], "range_without_RPBE": [0.3, 0.3, 0.2]}}, "from_the_gas": {"about": "Of an ideal gas that is trapped at every collision, and then either leaves or takes this step, on 15 sites a nm². It assumes a free way to where the path begins, which may be a ready hole in the layer, so the real chance may be orders of magnitude lower.", "collisions_per_site_and_s_at_10_Pa": [15000.0, 14000.0, 13000.0], "log10_chance_per_collision_if_the_way_in_is_free": {"rev-vdW-DF2": [0.0, 0.0, 0.0], "r²SCAN+rVV10": [0.0, 0.0, 0.0], "optB88-vdW": [0.0, -0.1, -0.3], "RPBE": [-8.3, -7.6, -7.0], "range": [8.3, 7.6, 7.0], "range_without_RPBE": [0.0, 0.1, 0.3]}}}, "in_rev-vdW-DF2": {"apart": {"C2H4*": "C to 1 Ir (×2)", "CH2CH*": "C to 2 Ir; C to 1 Ir", "H*": "H to 1 Ir"}, "along_the_path": {"before": {"eV_against_the_top_on_the_structures_mesh": -0.15, "parting_C1–H2_Å": 1.1, "bonded": "C to 1 Ir (×2)"}, "top": {"eV_against_the_top_on_the_structures_mesh": 0.0, "parting_C1–H2_Å": 1.48, "bonded": "C to 2 Ir; H to 1 Ir; C to 1 Ir"}, "after": {"eV_against_the_top_on_the_structures_mesh": -0.42, "parting_C1–H2_Å": 2.74, "bonded": "C to 2 Ir; H to 2 Ir; C to 1 Ir"}}, "at_the_top": {"bonds_to_the_slab_Å": {"C1–Ir(s)": [2.11, 2.2], "H2–Ir(s)": [1.66], "C4–Ir(s)": [2.12]}, "own_bonds_Å": {"C1–H3": 1.1, "C1–C4": 1.49, "C4–H5": 1.1, "C4–H6": 1.1}, "bader_charge_e": -0.22, "bader_charges_e": {"C1": -0.19, "H2": 0.0, "H3": 0.04, "C4": -0.1, "H5": 0.01, "H6": 0.01}, "work_function_eV": {"the_layer_alone": 4.3, "with_it": 4.02}, "wavenumbers_cm-1": "664i 220 260 360 502 597 614 716 937 987 1045 1053 1144 1388 1957 2914 2950 2976", "to_the_nearest_spectators_Å": ["C4–H(l) 2.88", "C1–C(l) 3.02", "H5–H(l) 3.55"], "structure_Å": "C1 0.00 0.00 1.73; H2 1.42 -0.40 1.69; H3 -0.14 -0.71 2.56; C4 0.00 1.46 1.99; H5 0.91 1.85 2.48; H6 -0.90 1.80 2.51; Ir(s) -1.35 -0.33 0.14; Ir(s) 1.36 -0.34 0.03; Ir(s) -0.02 2.03 -0.05; H(l) -0.05 4.12 3.10; C(l) -2.76 -1.18 1.37; H(l) 4.34 1.14 3.03"}}, "doubts": ["The barrier to getting through the layer from the gas has no estimate here, and may be what limits this step.", "Some of these results are doubtful; see the notes after them."], "notes_on_the_results": {"doubts": ["In rev-vdW-DF2 1 of 4 starts of CH2CH* on the clean face didn't stay as they were. The lowest of those became CH2C* + H*, 0.38 eV below the given state, which may be short-lived."]}, "run_times": ["a search for a fragment's layers with the learned potential PET-MAD (156 atoms): 2,555 s on 16 vCPUs (AMD EPYC).", "anneals by molecular dynamics, and relaxations with a learned potential, and not DFT (116 atoms): 115 s on one shared H100.", "relaxations with a learned potential, and not DFT (116 atoms): 1 s on one shared H100.", "rev-vdW-DF2 relaxation of a slab in our DFT code, 4 runs (116 atoms): 72 to 98 s each on 16 vCPUs (AMD EPYC).", "rev-vdW-DF2 single point on a slab in our DFT code, with a search for lower electronic states, 3 runs (116 to 122 atoms): 41 to 697 s each on 16 vCPUs (AMD EPYC).", "a search for a fragment's poses with the learned potential PET-MAD (102 atoms): 135 s on 16 vCPUs (AMD EPYC).", "a search for a step's saddles with the learned potential PET-MAD, 2 runs (102 to 122 atoms): 878 to 1,489 s each on 16 vCPUs (AMD EPYC).", "a search for a fragment's poses among spectators with the learned potential PET-MAD (122 atoms): 427 s on 16 vCPUs (AMD EPYC).", "rev-vdW-DF2 search for a saddle and its ends in our DFT code, with the learned potential PET-MAD choosing the steps (122 atoms): 3,005 s on 16 vCPUs (Intel Xeon).", "r²SCAN+rVV10 single point on a slab in our DFT code, with a search for lower electronic states, 2 runs (116 to 122 atoms): 232 to 334 s each on 16 vCPUs (AMD EPYC).", "optB88-vdW single point on a slab in our DFT code, with a search for lower electronic states, 2 runs (116 to 122 atoms): 72 to 102 s each on 16 vCPUs (AMD EPYC).", "RPBE single point on a slab in our DFT code, with a search for lower electronic states, 2 runs (116 to 122 atoms): 56 to 142 s each on 16 vCPUs (AMD EPYC, Intel Xeon).", "rev-vdW-DF2 force constants of an adsorbate by finite differences in our DFT code (122 atoms): 1,605 s on 16 vCPUs (Intel Xeon)."]}